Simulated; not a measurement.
{"formula": "Cm", "space_group": "Fm-3m", "property": "relaxed structure and formation energy", "method": {"name": "r²SCAN", "program": "dft", "known_error": "On elements in our tests, it missed measured volumes by 1.5% on average."}, "notes": ["DFT took every step of the relaxation. No distortion of lower symmetry was looked for, except any that an order of spins or orbitals brings, so the crystal may be unstable against one.", "The values with spin–orbit coupling rest on a further run, with no atom moved and the spins started along c. All the others leave it out.", "The hull is built from a list of measured and predicted phases of these elements, in the same method. Most of those were relaxed by a learned potential and then loosely by DFT, which in a few left the potential's cell as it was.", "In our tests the cohesive energies of Th to Cm missed by up to 1 eV per atom.", "The density takes Cm's mass number as 247.", "The states at the Fermi level are averaged over about 0.1 eV.", "Curium has no stable isotope, so this crystal is radioactive.", "r²SCAN can choose the wrong magnetic order in a metal."], "caution": "Some of these results are doubtful; see the notes after them.", "structure": {"cell": {"a": 4.999}, "sites": [["Cm", "4a", 0, 0, 0]], "relaxed_in": "r²SCAN", "before_relaxation": {"source": "a guess, made by putting other elements into another crystal's structure, with its cell estimated from like compounds, by learned potentials and a fit to DFT's volumes", "space_group": "Fm-3m", "cell": {"a": 5.001}, "sites": [["Cm", "4a", 0, 0, 0]]}}, "values": {"formation_energy_eV_per_atom": -0.003, "energy_above_hull_meV_per_atom": 0, "cohesive_energy_eV_per_atom": 3.78, "band_gap_eV": 0.0, "states_at_fermi_level_per_eV_per_atom": 1.09, "unenhanced_sommerfeld_coefficient_mJ_per_K2_per_mol_of_atoms": 2.58, "density_g_per_cm3": 13.13, "volume_Å3_per_atom": 31.24, "magnetic_order": "antiferromagnetic", "kind_of_order_is_decided_in_this_method": true, "net_moment_μB_per_formula_unit": 0.0, "formation_energy_with_spin_orbit_eV_per_atom": -0.011, "band_gap_with_spin_orbit_eV": 0.0, "states_at_fermi_level_with_spin_orbit_per_eV_per_atom": 1.01, "dimensions_of_bonding": 3, "is_polar": false, "nearest_neighbours_Å": {"Cm–Cm": 3.54}, "neighbours": {"Cm": "12 Cm at 3.54 Å [cuboctahedron]"}}, "notes_on_the_results": {"notes": ["The formation energy is relative to antiferromagnetic distorted double hcp Cm.", "Another structure of this formula, one built by analogy with a form of Sm, in space group P6_3/mmc, lies 2 meV per atom below the crystal, which counts as a tie, and has nearly the same volume.", "The relaxed crystal is itself among the listed phases, one built by analogy with a form of Sm.", "In its magnetic order, a distortion strains the crystal by up to 0.8%, which is averaged out in the structure that is given."]}, "run_times": {"relaxation_and_ground_state": ["r²SCAN single point, 7 runs (spin-polarised): from 4 s (1 atom, 7×7×7 k-mesh) to 40 s (4 atoms, 432 k-points, light settings) on 4 vCPUs (Intel Xeon), summing to 2.6 min.", "r²SCAN relaxation, 4 runs (spin-polarised): from 42 s (1 atom, 18×18×18 k-mesh, 5 steps) to 2.2 min (4 atoms, 288 k-points, 6 steps) on 4 vCPUs (Intel Xeon), summing to 6.0 min.", "r²SCAN relaxation, 2 runs (spin-polarised, 4 steps): 48 s (4 atoms, 2,048 k-points) and 3.0 min (2 atoms, 4,096 k-points) on 16 vCPUs (Intel Xeon).", "r²SCAN single point with band energies (4 atoms, 2,048 k-points, bands at 199 k-points, spin-polarised): 36 s on 16 vCPUs (Intel Xeon).", "r²SCAN single point with density of states (4 atoms, 1,024 k-points, spin-polarised): 63 s on 4 vCPUs (Intel Xeon).", "r²SCAN+SOC single point with density of states (4 atoms, 1,024 k-points): 3.1 min on 16 vCPUs (Intel Xeon).", "Together these used 2.7 vCPU-hours."]}}